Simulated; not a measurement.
{"material": "Ni₅Sb₂ with Ag on 8 of 20 Ni sites and Pb on 4 of 8 Sb sites", "family": "alloyed compounds of solder joints and wire bonds", "design": {"compound": "Ni5Sb2", "pad_additive": "Ag", "pad_percent": 40, "solder_additive": "Pb", "solder_percent": 50}, "formula": "Ni3Ag2SbPb", "started_from": "a measured structure of the plain compound (Heinrich et al., Journal of the Less-Common Metals 60, 65, 1978; Crystallography Open Database 1540067)", "space_group_of_that_start": "C2", "method": "r²SCAN, at 0 K, with the cell and atoms relaxed and without spin–orbit coupling", "check_against_measurements": {"summary": "For plain compounds the change of volume passed its check against diffraction, where differences between two missed by 1.6 percentage points (root mean square, 106 crystals), or 2.1 for those of Fe and Co (19). So did an additive's effect on it in alloys without Fe or Co, missing by 0.8 in 10 series. The heat was compared with calorimetry on 52 crystals, and on 11 additions, whose effects it missed by 3.7 kJ for each mole of atoms, against a bar of 2.5, and the energy above rivals is unchecked.", "properties": {"change of volume": {"bar": "missed, with an error in an additive's effect of 1.01 percentage points in alloys with Fe or Co, the only ones that missed, against a bar of 1 and 1.7 for predicting no change", "least_change_taken_as_resolved": "2.2 percentage points"}, "heat of reaction": {"bar": "missed, with an error in a change of 11 kJ for each mole of atoms, against a bar of 8 and 27 for predicting no change", "least_change_taken_as_resolved": "11.1 kJ/mol of atoms"}}}, "warnings": "The compound is in the lowest of the ordered structures that were tried, which isn't always the one that is known, and it may form only when hot or under pressure. Most measured compounds of Cu, Ni, Fe and Co give out more heat than is calculated, so a positive heat needn't mean that one doesn't form. The rivals are the elements and a list of binary compounds, calculated in the same way, with no solid solutions or ternary compounds. Phonons aren't tested.", "volume_change_on_forming_from_the_solid_elements_percent": -10.78, "heat_of_formation_kJ_per_mole_of_atoms": 7.78, "energy_above_its_rivals_kJ_per_mole_of_atoms": 14.8, "rivals_lowest_mixture_by_shares_of_the_atoms": {"Ni": 0.286, "Ag": 0.286, "Pb": 0.143, "NiSb": 0.286}, "largest_move_of_an_atom_on_relaxing_angstrom": 0.36, "largest_strain_of_the_cells_shape_percent": 5.4, "passes_the_test_of_stability": false, "test_of_stability": "On relaxing, no atom moves by over 0.6 Å and the cell's shape strains by at most 12%. The crystal also lies at most 5 kJ for each mole of atoms above its rivals, or, if the compound without additives already lies above its own rivals, at most 5 kJ more than that.", "volume_cubic_angstrom_per_atom": 16.428, "density_g_per_cm3": 10.408, "structure_before_relaxing": {"cell_angstrom": [[6.9043, -2.8943, 0.0], [6.9043, 2.8943, 0.0], [-3.0484, 0.0, 5.7916]], "symbols": ["Ni", "Ni", "Ag", "Ag", "Ag", "Ag", "Ni", "Ni", "Ni", "Ni", "Sb", "Sb", "Pb", "Pb"], "fractional_positions": [[0.0, -0.0, 0.0], [0.5011, 0.4989, 0.0], [0.8524, 0.3516, 0.4072], [0.6484, 0.1476, 0.5928], [0.3956, 0.8756, 0.8457], [0.1244, 0.6044, 0.1543], [0.2188, 0.237, 0.2555], [0.763, 0.7812, 0.7445], [0.7252, 0.7374, 0.2566], [0.2626, 0.2748, 0.7434], [0.3518, 0.8564, 0.4013], [0.1436, 0.6482, 0.5987], [0.8771, 0.3755, 0.8498], [0.6245, 0.1229, 0.1502]]}, "structure_after_relaxing": {"cell_angstrom": [[6.8761, -3.0436, 0.0879], [6.8761, 3.0436, 0.0879], [-2.961, 0.0, 5.4568]], "symbols": ["Ni", "Ni", "Ag", "Ag", "Ag", "Ag", "Ni", "Ni", "Ni", "Ni", "Sb", "Sb", "Pb", "Pb"], "fractional_positions": [[0.02299, -0.02299, 0.0], [0.47536, 0.52464, 0.0], [0.8595, 0.36115, 0.37588], [0.63885, 0.1405, 0.62412], [0.37338, 0.875, 0.84567], [0.125, 0.62662, 0.15433], [0.24323, 0.24052, 0.26536], [0.75948, 0.75677, 0.73464], [0.73886, 0.74487, 0.26534], [0.25513, 0.26114, 0.73466], [0.37331, 0.87497, 0.37955], [0.12503, 0.62669, 0.62045], [0.875, 0.37661, 0.86886], [0.62339, 0.125, 0.13114]]}, "additives_sites": "One ordered arrangement, the lowest that the learned potential PET-MAD found on relaxing candidates. It also gave the starting volume.", "run_times": ["search of arrangements with the learned potential PET-MAD (28 atoms): 462 s on 16 vCPUs (AMD EPYC).", "r²SCAN relaxation of the cell, 2 runs (14 atoms): 524 to 887 s each on 16 vCPUs (Intel Xeon).", "r²SCAN bands in the DFT code (14 atoms): 115 s on 16 vCPUs (AMD EPYC)."]}